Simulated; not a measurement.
{"formula": "Fe3Pt4Cu2", "space_group": "C2/m", "property": "relaxed structure and formation energy", "method": {"name": "r²SCAN", "program": "our DFT code", "known_error": "On magnetic metals in our tests, it missed measured formation enthalpies by 0.08 eV per atom and volumes by 2% on average. Its competing phases and elements may have used any of our builds. Put on one zero, their energies agreed within 0.13 meV per atom in nine of ten, but about one magnetic run in fifty ended in another state."}, "notes": ["A learned potential took the relaxation's first steps, and DFT finished it. No distortion of lower symmetry was looked for, except any that an order of spins or orbitals brings, so the crystal may be unstable against one.", "The values with spin–orbit coupling rest on a further run, with no atom moved and the spins started along c. All the others leave it out. In our tests on six compounds, our DFT code and VASP differed by 0.01 eV per atom on average in the coupling's effect on the formation energy.", "The hull is built from a list of measured and predicted phases of these elements, in the same method. Most of those were relaxed by a learned potential and then loosely by DFT, which in a few left the potential's cell as it was.", "In our tests the cohesive energies of 22 transition metals missed by 0.4 eV per atom on average, and a compound carries its elements' errors in proportion.", "The states at the Fermi level are averaged over about 0.1 eV.", "A label such as Fe1 counts that element's sites, in the structure's order.", "The formation energy is relative to ferromagnetic bcc Fe, fcc Pt and fcc Cu.", "Our list of phases has no other structure of this formula, so none was compared.", "r²SCAN puts the magnetic metals Cr, Fe and Co too low in energy beside many of their compounds, so one that has been made can seem unstable, most of all where that element is among its competing phases. In our tests, the formation energies of CoSb, Co₂P, Zr₂Co, HfCo₂, FeGe, FeSi and Cr₃Si lay about 0.1 to 0.2 eV per atom above measured ones, but those of Pt's alloys with Cr or Fe (CrPt₃, FePt, FePt₃ and Fe₃Pt) lay about as far below.", "r²SCAN can give a metal moments that are too large, or that the real one lacks, and can choose the wrong order."], "structure": {"cell": {"a": 8.19, "b": 3.889, "c": 8.019, "beta": 106.4}, "sites": [["Fe", "2a", 0, 0, 0], ["Fe", "4i", 0.343, 0, 0.4377], ["Pt", "4i", 0.0178, 0, 0.3364], ["Pt", "4i", 0.3385, 0, 0.1098], ["Cu", "4i", 0.3224, 0, 0.772]], "relaxed_in": "r²SCAN", "before_relaxation": {"source": "a calculated one from the Alexandria database", "space_group": "C2/m", "cell": {"a": 8.27, "b": 3.885, "c": 8.085, "beta": 106.21}, "sites": [["Fe", "2a", 0, 0, 0], ["Fe", "4i", 0.338, 0, 0.4381], ["Pt", "4i", 0.0137, 0, 0.3366], ["Pt", "4i", 0.337, 0, 0.1101], ["Cu", "4i", 0.3253, 0, 0.7715]]}}, "values": {"formation_energy_eV_per_atom": -0.271, "energy_above_hull_meV_per_atom": 28, "cohesive_energy_eV_per_atom": 5.22, "band_gap_eV": 0.0, "states_at_fermi_level_per_eV_per_atom": 0.39, "unenhanced_sommerfeld_coefficient_mJ_per_K2_per_mol_of_atoms": 0.92, "density_g_per_cm3": 14.57, "volume_Å3_per_atom": 13.61, "magnetic_order": "ferromagnetic", "kind_of_order_is_decided_in_this_method": true, "net_moment_μB_per_formula_unit": 10.86, "formation_energy_with_spin_orbit_eV_per_atom": -0.257, "band_gap_with_spin_orbit_eV": 0.0, "states_at_fermi_level_with_spin_orbit_per_eV_per_atom": 0.41, "dimensions_of_bonding": 3, "is_polar": false, "nearest_neighbours_Å": {"Fe–Fe": 2.48, "Fe–Pt": 2.56, "Pt–Cu": 2.63}, "neighbours": {"Fe1": "8 Pt (4 at 2.64 and 4 at 2.66 Å) and 4 Cu at 2.78 Å [cuboctahedron]", "Fe2": "3 Fe (1 at 2.48 and 2 at 2.82 Å), 6 Pt at 2.56 to 2.68 Å and 3 Cu (2 at 2.68 and 1 at 2.73 Å) [cuboctahedron]", "Pt1": "6 Fe at 2.56 to 2.68 Å, 3 Cu (2 at 2.63 and 1 at 2.67 Å) and 3 Pt (1 at 2.72 and 2 at 2.78 Å) [cuboctahedron]", "Pt2": "4 Fe (1 at 2.62, 2 at 2.64 and 1 at 2.66 Å), 4 Cu (3 at 2.67 and 1 at 2.68 Å) and 4 Pt (2 at 2.75 and 2 at 2.78 Å) [cuboctahedron]", "Cu": "7 Pt (2 at 2.63, 4 at 2.67 and 1 at 2.68 Å) and 5 Fe (2 at 2.68, 1 at 2.73 and 2 at 2.78 Å) [cuboctahedron]"}, "shortest_distances_of_other_pairs_Å": {"Cu–Cu": 3.89}, "lowest_mixture_of_other_formulas": [{"formula": "FePt2Cu", "space_group": "I4/mmm", "share_of_atoms": 0.792, "formation_energy_eV_per_atom": -0.327, "structure_is_from": "OQMD"}, {"formula": "Fe3Pt", "space_group": "Pm-3n", "share_of_atoms": 0.181, "formation_energy_eV_per_atom": -0.207, "structure_is_from": "Alexandria"}, {"formula": "PtCu7", "space_group": "Fm-3m", "share_of_atoms": 0.028, "formation_energy_eV_per_atom": -0.088, "structure_is_from": "Alexandria"}], "energy_above_that_mixture_meV_per_atom": 28}, "notes_on_the_results": {"notes": ["The Fe₃Pt in the mixture lies 52 meV per atom below a measured form, which is in space group Pm-3m (COD 1523353)."]}, "run_times": {"relaxation_and_ground_state": ["The learned potential PET-OMat, first guess at the structure, which DFT may not use (9 atoms): 10 s on 4 vCPUs (AMD EPYC).", "Our DFT code, r²SCAN single point, 2 runs (9 atoms): 13 s (72 k-points, spin-polarised) and 18 s (384 k-points, light settings) on 4 vCPUs (AMD EPYC).", "Our DFT code, r²SCAN single point, 19 runs (spin-polarised): from 9 s (9 atoms, 384 k-points, light settings) to 87 s (36 atoms, 144 k-points, light settings) on 16 vCPUs (AMD EPYC), summing to 7.6 min.", "Our DFT code, r²SCAN relaxation, 3 runs (spin-polarised, 5 steps): from 18 s (9 atoms, 300 k-points) to 31 s (18 atoms, 160 k-points) on 16 vCPUs (AMD EPYC), summing to 77 s.", "Our DFT code, r²SCAN single point with band energies, 2 runs (9 atoms, 768 k-points, bands at 274 k-points, spin-polarised): 32 to 37 s each on 16 vCPUs (AMD EPYC).", "Our DFT code, r²SCAN single point with density of states (9 atoms, 192 k-points, 1,536-point k-mesh for the density of states, spin-polarised): 18 s on 16 vCPUs (AMD EPYC).", "Our DFT code, r²SCAN+SOC single point with density of states (9 atoms, 192 k-points, 1,536-point k-mesh for the density of states): 74 s on 16 vCPUs (AMD EPYC).", "Together these used 3.1 vCPU-hours."]}}